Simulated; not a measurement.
{"formula": "CaAu9Bi2", "space_group": "R-3m", "property": "optical response and colour of a metal", "method": {"name": "r²SCAN", "program": "dft", "known_error": "In our tests on 21 metals, its reflectance near 633 nm missed the measured one by 4 percentage points in the median, but by 19 to 28 in copper, TiN and AuAl₂, and in an earlier test by 38 in VN."}, "notes": ["The spectrum is that of independent particles, without local fields or spin–orbit coupling. The free electrons' damping isn't calculated, but taken as 0.1 eV. The transitions between bands are smeared by 0.1 eV, and their lifetimes, which would smooth peaks and dips, are left out.", "A reflectance is a flat surface's at normal incidence, and the colour is that of its mirror reflection in daylight. They and ε are means over polarisations. The film is free-standing and has that mean ε, and the sunlight is AM1.5G. The sphere is far smaller than the wavelength, and a value for a range is a mean over photon energy.", "r²SCAN puts the filled d bands of Au too high, so any transitions from them begin too low, in a true metal by some tenths of an eV.", "The lowest plasmon is taken as the first energy at which ε₁ rises through zero with an ε₂ under 2, or under 5 if that zero is sharp. The strongest peak of energy loss can lie far higher. Over 8 eV ε₁ often grazes zero, so the plasmon can be many eV wide, and another zero could have counted. Its energy hasn't been tested against measurement."], "structure": {"cell": {"a": 5.613, "c": 27.903}, "sites": [["Ca", "3a", 0, 0, 0], ["Au", "3b", 0, 0, 0.5], ["Au", "6c", 0, 0, 0.3333], ["Au", "18h", 0.1657, 0.8343, 0.2508], ["Bi", "6c", 0, 0, 0.148]], "relaxed_in": "r²SCAN", "starting_structure": "a calculated one from the Alexandria database"}, "values": {"unscreened_plasma_energy_of_free_electrons_eV": 3.97, "polarisation_of_plasmon_and_onset": "none, as they are those of the mean ε", "lowest_plasmon_eV": 10.82, "interband_onset_eV": null, "reflectance_percent": {"450 nm": 52, "550 nm": 56, "633 nm": 57, "650 nm": 58}, "permittivity_at_633_nm": {"ε1": -2.4, "ε2": 19}, "interband_ε2": {"0.5 eV": 77, "0.75 eV": 49, "1 eV": 43, "1.25 eV": 31, "1.5 eV": 24, "2 eV": 19, "3 eV": 15, "5 eV": 5.4}, "plasmonic_quality_−ε1/ε2_at_633_nm": 0.13, "colour_CIELAB": {"L*": 79, "a*": -2, "b*": 3, "C*": 4}, "sunlight_absorbed_by_an_opaque_piece_percent": 39, "daylight_through_a_10_nm_film_percent": 23, "width_of_hyperbolic_range_eV": 0.0, "absorption_of_a_small_sphere_in_water_um2_per_um3": {"400 to 700 nm": 15, "700 to 1350 nm": 5.0}, "mean_interband_ε2_from_800_to_2500_nm": 42}, "ground_state": {"method": "r²SCAN", "program": "dft", "energy_above_hull_meV_per_atom": 35, "magnetic_order": "none"}, "notes_on_the_results": {"notes": ["The free electrons' plasma energy is 3.97 eV (3.9 across c and 4.0 along c). With the transitions between bands, the lowest plasmon lies at 10.82 eV, where the mean ε₁ rises through zero and ε₂, with the free electrons' part, is 1.6.", "The mean ε₂ of the transitions between bands is already over 1 at 0.3 eV, the lowest energy that is looked at, so no onset is given. A clear window, in which it stays under 1 just above the plasmon, is looked for only where the plasmon lies under 5 eV.", "At 633 nm, by axis, ε is 1.2 + 21i across c and −9.7 + 16i along c. Depending on the polarisation, it reflects 53% across c and 65% along c, a contrast of 11 points by the unrounded values.", "The absorption of a small sphere of it in water has no strong, clear peak between 0.5 and 5 eV, but rises to 97 μm² per μm³ by 5 eV. The sphere's plasmon needs ε₁ near −3.5 and a small ε₂.", "From 1.51 eV to 2.21 eV, ε₁ is negative for one polarisation and positive for another. But to count as hyperbolic it has to be larger in size than ε₂ in both, and no such range is 0.05 eV wide. Within that stretch it comes nearest at 2.08 eV, where ε is 1.7 + 21i across c and −5.8 + 15i along c."]}, "run_times": {"this_property": ["r²SCAN single point with independent-particle optics (12 atoms, 256 k-points, 185 bands, k·p interpolation between the k-points): 2.4 min on 4 vCPUs (Intel Xeon)."]}}